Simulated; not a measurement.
{"property": "hyperfine couplings of a paramagnetic defect, as ESR and ENDOR would see them", "host": "monoclinic ZrO₂", "formula": "ZrO2", "defect": "Tc on a site of Zr", "symbol": "Tc_Zr", "charge": 2, "spin_S": "1/2", "method": "Every coupling is calculated by DFT, and not measured, in the plane-wave PAW program VASP 6.6.1 (a patched build), with the tensors as in Szász, Hornos, Marsman and Gali (Phys. Rev. B 88, 075202). Each is under its method's name: the screened hybrid HSE06; DD-PBE0, an unscreened hybrid with a share of 1/ε∞ = 0.206 of exact exchange (with ε∞ from r²SCAN in our DFT code); the meta-GGA r²SCAN; or the GGA PBEsol. With less exact exchange a trapped carrier tends to spread further. The cell has 144 sites, on r²SCAN's lattice from our DFT code, with the Γ point alone, a cutoff of 400 eV and the PAW files O, Tc_sv_GW and Zr_sv_GW. The starting structure and the spin came from an earlier search over sites, shapes and spins, in r²SCAN and HSE06 in our DFT code. HSE06 relaxed it at that spin, aiming at forces under 0.05 eV/Å. Each method was then made self-consistent at that one structure and spin, from HSE06's orbitals. The contact term includes VASP's perturbative term for the core's polarisation at O and Tc, which VASP finds with a GGA's potential in every method. It leaves out the frozen core's polarisation at Zr. The calculation is scalar-relativistic, with no spin–orbit coupling, and so has no g shift and no orbital term. It has no vibrations either. Nuclear spins, moments and abundances are from EasySpin's table, after Stone (IAEA INDC(NDS)-0658 and 0650).", "lab_check": "For transition-metal guests' own nuclei, the method missed its check against 28 measured couplings: HSE06's median error in a coupling's size was 39%, with 8 within 30%. DD-PBE0's was 39%, r²SCAN's 51% and PBEsol's 48%. Even the 16 d³ and d⁵ ions of V to Fe, which have little orbital moment, were all too small in size in HSE06, by 30 to 57%. The 5 d⁷ and d⁸ ions of Co, Ni and Cu, whose orbital term is left out, were all too large, by 15 to 216%. For nuclei other than transition-metal guests' own, the method passed its check against 73 measured couplings of 45 centres: HSE06's median error in a coupling's size was 7%, with 65 within 30%. DD-PBE0's was 7%, r²SCAN's 10% and PBEsol's 19%. HSE06's median error in 16 measured quadrupole couplings' sizes was 8%, and 58 of 71 centres had the point group of their source's model. Signs weren't checked, and many of the measured values were read from abstracts or from others' tables. Another 8 measured centres have no finished calculation.", "known_error": "In tests in HSE06 on a few centres, the largest coupling of the atom with the most spin changed by up to 7% in a cell twice as large (5 centres, in SiC, AlN, Si₃N₄ and HfO₂), by up to 3% with a higher cutoff and finer grids (9 centres), and by under 1% when relaxed further (10). In the first two of those tests, weaker couplings changed by up to 11% and 6%. All of those were at the Γ point. For five more centres in smaller cells of InGaZnO₄, In₂O₃ and ZnO, three of them at a mean-value point, the higher cutoff and finer grids changed none by over 4%. In narrower gaps the spin reaches further, and the errors are larger: for Se⁺ in Si, in PBEsol, 512 sites on a mesh changed the nearest Si's coupling by about 20%, and a weaker one by over a factor of two. Each PAW file was tested on a few small radicals or free ions, against all-electron X2C in PySCF in the same functional, with the coupling's operator by our own code. Each isotope below has VASP's error in a for the worst test with s-like spin, and for the worst with pure p or d spin, whose a comes from polarisation alone, where there was such a test. Those errors are percentages of the all-electron HSE06 value, and a positive one lies on the side away from zero. With p or d spin, much of r²SCAN's and PBEsol's difference from HSE06 in a is this error in the core's treatment, so b and the atoms' spins compare the functionals more fairly. The field gradients weren't tested in that way. Quadrupole couplings of B, Zn, Ga, Ge and In may be somewhat off. Searching 47 defects again, with three times the random moves, found a state that was over 0.1 eV lower at 5 of their 154 stable charges (3%), all in oxides.", "definitions": "Couplings are for H = S·A·I, with the state's whole spin S, and include the sign of the isotope's magnetic moment. The isotropic part a is the contact term. The axial part b is half of the dipolar principal value of largest size, so an axial tensor has a + 2b along its axis and a − b across it. At g = 2, 28.0 MHz splits a line by 1 mT. Vzz is the electric field gradient's principal value of largest size, and η is |Vxx − Vyy|/|Vzz|. In the methods other than HSE06, b and Vzz are from the principal values whose axes lie nearest to HSE06's. An atom's spin is the net spin, in electrons, of all the space that is nearer to it than to any other atom, so a vacancy's is shared among its neighbours. The parts by angular momentum are those within its PAW sphere, which misses much of a diffuse orbital and can take in some of a neighbour's. Places are in Å from the defect's middle. They and the axes are in the Cartesian frame of the primitive cell below. A small v is a vacancy.", "notes": ["Spin lies in the d shell of Tc. Except in high-spin d⁵ and octahedral d³, the missing orbital term can change its couplings by up to a factor of three, or even their sign.", "A small a of Zr is rough, and wasn't used in finding the point group. The couplings were calculated with VASP's fine grid doubled. "], "structure_in_HSE06": {"in_words": "One Tc lies on a 7-fold site of Zr, with 7 O at 1.81 to 2.34 Å.", "atoms_as_element_x_y_z_spin": ["Tc 0.00 0.00 0.00 0.81", "O 1.07 1.30 -0.67 0.03", "O 1.45 -1.14 0.26 0.06", "O -1.48 0.96 0.88 0.02", "O 0.67 0.56 1.78 0.01", "O -0.62 -1.43 -1.25 0.04", "O -1.10 0.95 -1.59 -0.01", "O -1.14 -1.61 1.25 0.01"]}, "spin_on_all_atoms_by_element": {"HSE06": {"O": 0.18, "Tc": 0.81, "Zr": 0.02}, "DD-PBE0": {"O": 0.19, "Tc": 0.79, "Zr": 0.02}, "r²SCAN": {"O": 0.2, "Tc": 0.78, "Zr": 0.02}, "PBEsol": {"O": 0.27, "Tc": 0.7, "Zr": 0.03}}, "isotopes": {"⁹⁹Tc": {"I": "9/2", "γ/2π_MHz/T": 9.629, "Q_barn": -0.129, "natural_abundance_percent": 0.0, "tests_on_radicals": {"with pure d spin": {"all_electron_a_in_HSE06_MHz": -621, "VASP's_error_percent": {"HSE06": 1, "r²SCAN": 2, "PBEsol": 0}}}}, "¹⁷O": {"I": "5/2", "γ/2π_MHz/T": -5.774, "Q_barn": -0.0256, "natural_abundance_percent": 0.038, "tests_on_radicals": {"with s-like spin": {"all_electron_a_in_HSE06_MHz": -275, "VASP's_error_percent": {"HSE06": 3, "r²SCAN": 15, "PBEsol": 6}}, "with pure p spin": {"all_electron_a_in_HSE06_MHz": -58.8, "VASP's_error_percent": {"HSE06": 5, "r²SCAN": 69, "PBEsol": 19}}, "VASP's_error_in_b_in_HSE06_percent": 2}}, "⁹¹Zr": {"I": "5/2", "γ/2π_MHz/T": -3.975, "Q_barn": -0.176, "natural_abundance_percent": 11.22, "tests_on_radicals": {"with pure d spin": {"all_electron_a_in_HSE06_MHz": 241, "VASP's_error_percent": {"HSE06": 16, "r²SCAN": 58}}, "with s-like spin": {"all_electron_a_in_HSE06_MHz": -255, "VASP's_error_percent": {"HSE06": -12, "r²SCAN": -9, "PBEsol": -10}}, "VASP's_error_in_b_in_HSE06_percent": 0}}}, "about_the_shells": "No symmetry was imposed on the runs. The approximate point group has those of the crystal's operations that keep the nearby atoms within 0.07 Å (0.2 Å in a flexible network, if its bonds match), and the main spins and their couplings within 15%, in HSE06 or on a mesh if one was run. Spins and tensors are averaged over it, since the supercell and its k-point often have less symmetry than the defect. Where they split like nuclei by more than that, the group found is too low. A shell is the nuclei of one element that lie about as far from the defect's middle and whose principal values match within about 5% of the largest, by symmetry or by chance. Its values are their mean, and its place, neighbours and axis are those of one of them. Only the defect's own atoms, those with the most spin and the most strongly coupled are given, and none that lies nearly as close to the defect's image in the next cell. The values are for one frozen structure, whose spin can be gathered on fewer atoms than ESR finds. A real centre that hops or tunnels between like distortions shows their average, and one on another of the host's sites may differ.", "approximate_point_group": "C1", "shells": [{"nucleus": "⁹⁹Tc", "count": 1, "role": "the defect's own and the one with the most spin in HSE06", "place_Å": "0.00 0.00 0.00", "neighbours": "7 O at 1.81 to 2.34 Å", "spin_on_each_atom": {"HSE06": 0.806, "DD-PBE0": 0.79, "r²SCAN": 0.78, "PBEsol": 0.698}, "spin_in_its_sphere_in_HSE06": {"s": 0.004, "p": 0.004, "d": 0.78}, "isotropic_a_MHz": {"HSE06": -308, "DD-PBE0": -308, "r²SCAN": -295, "PBEsol": -195}, "core's_part_of_a_in_HSE06_MHz": -86.4, "axial_b_MHz": {"HSE06": 136, "DD-PBE0": 134, "r²SCAN": 123, "PBEsol": 123}, "principal_values_in_HSE06_MHz": [-507, -380, -36.8], "axis_of_b_in_HSE06": "0.95 0.22 0.24", "quadrupole_coupling_eQVzz/h_MHz": {"HSE06": 65.2, "DD-PBE0": 64.2, "r²SCAN": 60.8, "PBEsol": 59.3}, "η_in_HSE06": 0.59}, {"nucleus": "¹⁷O", "count": 1, "place_Å": "1.44 -1.14 0.26", "from_the_nearest_atom_with_the_most_spin_Å": 1.86, "neighbours": "1 Tc at 1.86 Å and 2 Zr at 2.26 to 2.29 Å", "spin_on_each_atom": {"HSE06": 0.059, "DD-PBE0": 0.061, "r²SCAN": 0.054, "PBEsol": 0.066}, "spin_in_its_sphere_in_HSE06": {"s": 0.001, "p": 0.04}, "isotropic_a_MHz": {"HSE06": -3.71, "DD-PBE0": -3.26, "r²SCAN": -6.17, "PBEsol": -1.02}, "core's_part_of_a_in_HSE06_MHz": 7.23, "axial_b_MHz": {"HSE06": -13.5, "DD-PBE0": -13.3, "r²SCAN": -12.6, "PBEsol": -12.0}, "principal_values_in_HSE06_MHz": [-30.6, 12.0, 7.53], "axis_of_b_in_HSE06": "0.35 0.93 0.12", "quadrupole_coupling_eQVzz/h_MHz": {"HSE06": -5.18, "DD-PBE0": -5.04, "r²SCAN": -4.75, "PBEsol": -4.24}, "η_in_HSE06": 0.37}, {"nucleus": "¹⁷O", "count": 1, "place_Å": "1.07 1.30 -0.67", "from_the_nearest_atom_with_the_most_spin_Å": 1.81, "neighbours": "1 Tc at 1.81 Å and 2 Zr at 2.27 to 2.28 Å", "spin_on_each_atom": {"HSE06": 0.03, "DD-PBE0": 0.034, "r²SCAN": 0.04, "PBEsol": 0.055}, "spin_in_its_sphere_in_HSE06": {"p": 0.01}, "isotropic_a_MHz": {"HSE06": 1.05, "DD-PBE0": 0.87, "r²SCAN": -2.59, "PBEsol": 1.06}, "core's_part_of_a_in_HSE06_MHz": 2.35, "axial_b_MHz": {"HSE06": -12.9, "DD-PBE0": -12.7, "r²SCAN": -12.4, "PBEsol": -11.6}, "principal_values_in_HSE06_MHz": [-24.8, 20.4, 7.62], "axis_of_b_in_HSE06": "0.58 -0.24 0.78", "quadrupole_coupling_eQVzz/h_MHz": {"HSE06": 5.3, "DD-PBE0": 5.21, "r²SCAN": 5.03, "PBEsol": 4.56}, "η_in_HSE06": 0.51}, {"nucleus": "¹⁷O", "count": 1, "place_Å": "-0.62 -1.43 -1.25", "from_the_nearest_atom_with_the_most_spin_Å": 1.99, "neighbours": "1 Tc at 1.99 Å and 3 Zr at 2.24 to 2.44 Å", "spin_on_each_atom": {"HSE06": 0.041, "DD-PBE0": 0.043, "r²SCAN": 0.046, "PBEsol": 0.056}, "spin_in_its_sphere_in_HSE06": {"p": 0.025}, "isotropic_a_MHz": {"HSE06": -2.42, "DD-PBE0": -2.31, "r²SCAN": -6.52, "PBEsol": -1.36}, "core's_part_of_a_in_HSE06_MHz": 4.61, "axial_b_MHz": {"HSE06": -9.87, "DD-PBE0": -9.89, "r²SCAN": -9.94, "PBEsol": -9.78}, "principal_values_in_HSE06_MHz": [-22.2, 10.1, 4.82], "axis_of_b_in_HSE06": "0.85 -0.27 -0.45", "quadrupole_coupling_eQVzz/h_MHz": {"HSE06": -5.48, "DD-PBE0": -5.36, "r²SCAN": -5.07, "PBEsol": -4.59}, "η_in_HSE06": 0.28}, {"nucleus": "⁹¹Zr", "count": 1, "place_Å": "0.38 2.12 -2.67", "from_the_nearest_atom_with_the_most_spin_Å": 3.44, "neighbours": "7 O at 2.04 to 2.27 Å", "spin_on_each_atom": {"HSE06": 0.005, "DD-PBE0": 0.005, "r²SCAN": 0.006, "PBEsol": 0.007}, "spin_in_its_sphere_in_HSE06": {"s": 0.002, "p": 0.001, "d": 0.003}, "isotropic_a_MHz": {"HSE06": -14.1, "DD-PBE0": -14.2, "r²SCAN": -13.5, "PBEsol": -15.6}, "axial_b_MHz": {"HSE06": -1.84, "DD-PBE0": -1.88, "r²SCAN": -1.91, "PBEsol": -2.21}, "principal_values_in_HSE06_MHz": [-17.8, -12.5, -12.0], "axis_of_b_in_HSE06": "0.11 -0.53 0.84", "quadrupole_coupling_eQVzz/h_MHz": {"HSE06": -32.4, "DD-PBE0": -32.3, "r²SCAN": -31.8, "PBEsol": -31.7}, "η_in_HSE06": 0.63}, {"nucleus": "¹⁷O", "count": 1, "place_Å": "-1.48 0.96 0.88", "from_the_nearest_atom_with_the_most_spin_Å": 1.97, "neighbours": "1 Tc at 1.97 Å and 3 Zr at 2.23 to 2.38 Å", "spin_on_each_atom": {"HSE06": 0.023, "DD-PBE0": 0.025, "r²SCAN": 0.024, "PBEsol": 0.031}, "spin_in_its_sphere_in_HSE06": {"p": 0.01}, "isotropic_a_MHz": {"HSE06": -0.88, "DD-PBE0": -0.86, "r²SCAN": -3.33, "PBEsol": -0.15}, "core's_part_of_a_in_HSE06_MHz": 1.93, "axial_b_MHz": {"HSE06": -6.65, "DD-PBE0": -6.56, "r²SCAN": -6.11, "PBEsol": -5.97}, "principal_values_in_HSE06_MHz": [-14.2, 8.69, 2.85], "axis_of_b_in_HSE06": "0.86 0.40 0.31", "quadrupole_coupling_eQVzz/h_MHz": {"HSE06": -5.06, "DD-PBE0": -4.94, "r²SCAN": -4.73, "PBEsol": -4.21}, "η_in_HSE06": 0.56}, {"nucleus": "¹⁷O", "count": 1, "place_Å": "0.67 0.56 1.78", "from_the_nearest_atom_with_the_most_spin_Å": 1.98, "neighbours": "1 Tc at 1.98 Å and 2 Zr at 2.12 to 2.13 Å", "spin_on_each_atom": {"HSE06": 0.011, "DD-PBE0": 0.013, "r²SCAN": 0.014, "PBEsol": 0.02}, "spin_in_its_sphere_in_HSE06": {"p": 0.001}, "isotropic_a_MHz": {"HSE06": -0.23, "DD-PBE0": -0.36, "r²SCAN": -1.91, "PBEsol": -0.47}, "core's_part_of_a_in_HSE06_MHz": 0.41, "axial_b_MHz": {"HSE06": -4.58, "DD-PBE0": -4.5, "r²SCAN": -4.22, "PBEsol": -4.05}, "principal_values_in_HSE06_MHz": [-9.39, 6.94, 1.77], "axis_of_b_in_HSE06": "0.85 0.41 -0.32", "quadrupole_coupling_eQVzz/h_MHz": {"HSE06": -5.19, "DD-PBE0": -5.08, "r²SCAN": -4.81, "PBEsol": -4.42}, "η_in_HSE06": 0.3}, {"nucleus": "¹⁷O", "count": 1, "place_Å": "-1.10 0.95 -1.59", "from_the_nearest_atom_with_the_most_spin_Å": 2.15, "neighbours": "1 Tc at 2.15 Å, 3 Zr at 2.18 to 2.31 Å and 2 O at 2.38 to 2.44 Å", "spin_on_each_atom": {"HSE06": -0.007, "DD-PBE0": -0.005, "r²SCAN": -0.003, "PBEsol": 0.001}, "spin_in_its_sphere_in_HSE06": {"p": -0.012}, "isotropic_a_MHz": {"HSE06": 2.52, "DD-PBE0": 2.11, "r²SCAN": 0.88, "PBEsol": 0.92}, "core's_part_of_a_in_HSE06_MHz": -1.92, "axial_b_MHz": {"HSE06": 3.16, "DD-PBE0": 2.94, "r²SCAN": 2.54, "PBEsol": 1.96}, "principal_values_in_HSE06_MHz": [8.84, -2.43, 1.15], "axis_of_b_in_HSE06": "0.48 -0.50 0.72", "quadrupole_coupling_eQVzz/h_MHz": {"HSE06": -4.11, "DD-PBE0": -4.06, "r²SCAN": -3.9, "PBEsol": -3.67}, "η_in_HSE06": 0.25}], "agreement_between_methods": {"about": "Each is against HSE06. The overlap is 1 − Σ|s − s′|/Σ(|s| + |s′|) over all atoms, and is 1 where their spins are the same. The counts and the mean are over the shells above that have a principal value of 5 MHz or more in HSE06, and the mean is of the changes' sizes, in the principal value whose axis lies nearest to that of HSE06's largest. DD-PBE0 has nearly HSE06's share of exact exchange in this host, so their agreement is little test.", "DD-PBE0": {"overlap_of_the_atoms'_spins": 0.98, "shells_with_the_same_sign_of_a": "8 of 8", "same_strongest_shell": true, "mean_change_in_the_largest_principal_value_percent": 2}, "r²SCAN": {"overlap_of_the_atoms'_spins": 0.97, "shells_with_the_same_sign_of_a": "7 of 8", "same_strongest_shell": true, "mean_change_in_the_largest_principal_value_percent": 11}, "PBEsol": {"overlap_of_the_atoms'_spins": 0.89, "shells_with_the_same_sign_of_a": "8 of 8", "same_strongest_shell": true, "mean_change_in_the_largest_principal_value_percent": 18}}, "host_crystal": {"space_group": "P2_1/c", "primitive_cell_Å": ["5.1534 0.0000 -0.0098", "0.0000 5.2249 0.0000", "-0.8617 0.0000 5.2606"], "supercell_matrix": [[-1, -2, -1], [1, -2, 1], [-2, 1, 1]], "nearest_image_Å": 12.5}, "run_times": ["a rough start in PBEsol or PBEsol+U, an HSE06 relaxation, and the couplings in HSE06 and then in the three other methods, in VASP (144 atoms): 13,865 s on 16 vCPUs (AMD EPYC)."]}